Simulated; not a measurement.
{"formula": "Ca2FeTa2O8", "space_group": "C2/c", "property": "relaxed structure and formation energy", "method": {"name": "r²SCAN+U (U = 2.5 eV on Fe)", "program": "dft", "known_error": "On oxides and halides with a U in our tests, it missed measured formation enthalpies by 0.03 eV per atom and volumes by 1% on average. Its competing phases and elements may have used any of our builds. Put on one zero, their energies agreed within 0.13 meV per atom in nine of ten, but about one magnetic run in fifty ended in another state."}, "notes": ["A learned potential took the relaxation's first steps, and DFT finished it. No distortion of lower symmetry was looked for, except any that an order of spins or orbitals brings, so the crystal may be unstable against one.", "The values with spin–orbit coupling rest on a further run, with no atom moved and the spins started along c. All the others leave it out.", "The hull is built from a list of measured and predicted phases of these elements, in the same method. Most of those were relaxed by a learned potential and then loosely by DFT, which in a few left the potential's cell as it was.", "The energies of the metals with a U, and of O₂, F₂ and Cl₂, each have a shift that is fitted to measured formation enthalpies.", "A label such as O1 counts that element's sites, in the structure's order.", "The formation energy is relative to fcc Ca, Fe's fitted energy, bcc Ta and O₂'s fitted energy.", "In our tests on oxides, the gap in r²SCAN with a U missed measured ones by 0.5 eV on average, and was about as often too wide as too narrow.", "r²SCAN+U can choose the wrong magnetic order, or give one to a crystal that really has none."], "caution": "Some of these results are doubtful; see the notes after them.", "values": {"formation_energy_eV_per_atom": -3.022, "energy_above_hull_meV_per_atom": 95, "band_gap_eV": 2.81, "gap_is_direct": true, "least_direct_gap_eV": 2.81, "density_g_per_cm3": 6.42, "volume_Å3_per_atom": 12.46, "magnetic_order": "ferromagnetic", "kind_of_order_is_decided_in_this_method": false, "net_moment_μB_per_formula_unit": 4.0, "formation_energy_with_spin_orbit_eV_per_atom": -3.02, "band_gap_with_spin_orbit_eV": 2.8, "dimensions_of_bonding": 3, "is_polar": false, "nearest_neighbours_Å": {"Ta–O": 1.87, "Fe–O": 2.03, "Ca–O": 2.21}, "neighbours": {"Ca": "8 O (5 at 2.21 to 2.55 and 3 at 2.86 to 3.02 Å) [1 more O at 3.25 Å]", "Fe": "6 O (2 at 2.03, 2 at 2.25 and 2 at 2.38 Å) [FeO₆ octahedron, uneven bonds, angles 76 to 98°]", "Ta": "6 O at 1.87 to 2.25 Å [TaO₆ octahedron, uneven bonds, angles 71 to 106°]", "O1": "1 Ta at 1.87 Å and 2 Fe at 2.03 and 2.38 Å", "O2": "2 Ta at 1.99 and 2.07 Å, 1 Fe at 2.25 Å and 1 Ca at 3.02 Å", "O3": "2 Ta at 2.02 and 2.25 Å and 4 Ca (1 at 2.23, 1 at 2.55 and 2 at 2.86 to 2.88 Å)", "O4": "1 Ta at 1.91 Å and 3 Ca (1 at 2.21, 1 at 2.22 and 1 at 2.33 Å)"}, "shortest_distances_of_other_pairs_Å": {"Fe–Fe": 3.24, "Ca–Ca": 3.27, "Ta–Ta": 3.28, "Ca–Ta": 3.36, "Fe–Ta": 3.62, "Ca–Fe": 3.93}, "lowest_mixture_of_other_formulas": [{"formula": "Ca2Ta2O7", "space_group": "P2_1", "share_of_atoms": 0.846, "formation_energy_eV_per_atom": -3.422, "structure_is_by_analogy": true}, {"formula": "Fe3O4", "space_group": "Imma", "share_of_atoms": 0.135, "formation_energy_eV_per_atom": -1.65, "structure_is_from": "the Materials Project"}, {"formula": "Fe", "share_of_atoms": 0.019}], "energy_above_that_mixture_meV_per_atom": 95}, "structure": {"cell": {"a": 18.785, "b": 6.399, "c": 5.393, "beta": 92.19}, "sites": [["Ca", "8f", 0.2086, 0.1717, 0.2443], ["Fe", "4e", 0, 0.1407, 0.25], ["Ta", "8f", 0.1126, 0.3538, 0.7467], ["O", "8f", 0.0576, 0.1523, 0.5754], ["O", "8f", 0.0707, 0.3801, 0.0783], ["O", "8f", 0.1827, 0.439, 0.4894], ["O", "8f", 0.1852, 0.1565, 0.8376]], "relaxed_in": "r²SCAN+U (U = 2.5 eV on Fe)", "before_relaxation": {"source": "a calculated one from the Materials Project", "space_group": "C2/c", "cell": {"a": 19.055, "b": 6.477, "c": 5.444, "beta": 92.08}, "sites": [["Ca", "8f", 0.2091, 0.1679, 0.2441], ["Fe", "4e", 0, 0.1445, 0.25], ["Ta", "8f", 0.1132, 0.3547, 0.7437], ["O", "8f", 0.0583, 0.1535, 0.5753], ["O", "8f", 0.0711, 0.3813, 0.0749], ["O", "8f", 0.1826, 0.4358, 0.4837], ["O", "8f", 0.1857, 0.1581, 0.8384]]}}, "notes_on_the_results": {"notes": ["Another state ties with parallel spins, which are shown by convention.", "Through its 8 O, Ca shares faces with 3 Ca and 3 Ta, edges with 3 Ca, and corners with 2 Ca, 1 Fe and 4 Ta. Through its 6 O, Fe shares edges with 2 Fe, and corners with 2 Ca and 8 Ta. Through its 6 O, Ta shares faces with 3 Ca, edges with 2 Ta, and corners with 4 Ca and 4 Fe.", "No other structure of this formula was found to lie lower.", "The lowest calculated mixture of competing phases rests on the fitted energy of Fe, with which that metal's compounds are usually off by 0.1 eV for each of its atoms, and seldom by over 0.3. Alloys and other metal-rich compounds of Fe are left out in r²SCAN+U, and one of them might lower the mixture.", "The magnetic order is undecided, since the lowest states are too close to rank with confidence.", "The gap depends on the order: in r²SCAN+U and on the same k-points, another state, with opposed spins and no net moment, has a gap that is 0.10 eV wider.", "Occupations of the d shells' natural orbitals, out of 1 for each spin, with U = 2.5 eV on Fe: Fe, majority 1.00 × 3, 0.99, 0.98 and minority 0.99, 0.12, 0.05, 0.03 × 2.", "The electrons with a U may settle in several states, and this is the lowest that a search found in this cell.", "The band gap is direct, at Γ. Both edges of the gap belong to the minority spin."]}, "run_times": {"relaxation_and_ground_state": ["The learned potential PET-OMat, first guess at the structure, which DFT may not use (26 atoms): 12 s on 4 vCPUs (AMD EPYC).", "r²SCAN+U single point, 2 runs (26 atoms, 36 k-points, spin-polarised): 36 to 37 s each on 16 vCPUs (AMD EPYC).", "r²SCAN+U search for the lowest filling of the orbitals, 2 runs (26 atoms, 9 k-points, spin-polarised, light settings): 22 s to 3.2 min each on 4 vCPUs (AMD EPYC).", "r²SCAN+U single point, 12 runs (spin-polarised): from 12 s (26 atoms, 48 k-points, light settings) to 58 s (52 atoms, 60 k-points) on 16 vCPUs (AMD EPYC), summing to 5.1 min.", "r²SCAN+U single point, 7 runs (26 atoms, light settings): from 10 s (25 k-points) to 31 s (25 k-points, spin-polarised) on 4 vCPUs (AMD EPYC), summing to 2.2 min.", "r²SCAN+U relaxation (26 atoms, 36 k-points, spin-polarised, 7 steps): 27 s on 16 vCPUs (AMD EPYC).", "r²SCAN+U single point with band energies, 3 runs (26 atoms, spin-polarised): from 13 s (25 k-points, bands at 18 k-points) to 51 s (120 k-points, bands at 76 k-points) on 16 vCPUs (AMD EPYC), summing to 94 s.", "r²SCAN+U+SOC single point with band energies (26 atoms, 25 k-points, bands at 18 k-points): 43 s on 16 vCPUs (AMD EPYC).", "Together these used 2.8 vCPU-hours."]}}